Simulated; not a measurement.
{"formula": "LiNb3O8", "space_group": "P2_1/c", "property": "pair of antisites", "of": {"defect": "Li and Nb on each other's sites", "charge": 0}, "method": {"name": "r²SCAN supercell, relaxed in a fixed cell", "program": "dft", "known_error": "It wasn't checked against measurement; in our tests larger cells changed it by up to 0.52 eV, and may change it by more where the two atoms aren't neighbours or leave their sites."}, "notes": ["Two nearby atoms of unlike elements, from among Li and Nb, were exchanged in a supercell of 96 atoms that repeats every 9.0 Å, and all atoms were relaxed in the fixed cell.", "Only the neutral defect was calculated, though in a crystal with a gap a charged one may cost less.", "An element's sites are numbered in the order in which the structure lists them.", "The remaining notes are on the crystal's structure and ground state.", "In a wide-gap oxide of Ti, V, Nb, Ta, Mo or W, the gap in r²SCAN is typically 0 to 15% below the measured edge of absorption, by our tests."], "structure": {"cell": {"a": 7.492, "b": 5.025, "c": 15.329, "beta": 107.31}, "sites": [["Li", "4e", 0.2393, 0.2425, 0.0793], ["Nb", "4e", 0.0189, 0.7416, 0.1649], ["Nb", "4e", 0.2516, 0.7452, 0.4258], ["Nb", "4e", 0.4912, 0.2333, 0.3314], ["O", "4e", 0.0003, 0.0625, 0.0986], ["O", "4e", 0.0851, 0.584, 0.7837], ["O", "4e", 0.1479, 0.0667, 0.451], ["O", "4e", 0.2364, 0.5973, 0.155], ["O", "4e", 0.279, 0.0813, 0.8451], ["O", "4e", 0.3527, 0.6031, 0.5395], ["O", "4e", 0.4143, 0.0678, 0.2177], ["O", "4e", 0.4613, 0.578, 0.8994]], "relaxed_in": "r²SCAN", "starting_structure": "a measured one from the Crystallography Open Database"}, "values": {"energy_to_exchange_two_nearby_atoms_eV": 1.31}, "ground_state": {"method": "r²SCAN", "program": "dft", "energy_above_hull_meV_per_atom": 0, "magnetic_order": "none"}, "notes_on_the_results": {"notes": ["The cheapest pair is Li–Nb3 (3.22 Å), whose exchange takes 1.31 eV.", "The mean distance to the atoms that were nearest to each site goes from 2.18 to 2.00 Å with Nb on Li's site (6 O, which end at 1.90 to 2.16 Å) and from 1.94 to 2.12 Å with Li on Nb3's site (4 O, which end at 2.04 to 2.32 Å).", "The crystal's gap in r²SCAN is 3.60 eV, and the swap leaves no level deep in it, and no free electrons or holes. Its empty levels lie down to about 0.2 eV under the conduction band.", "One Li lies 7.5 Å away, about as far as the supercell reaches, yet its bond to one O, which is 7.0 Å from the defect, goes from 2.31 to 2.41 Å. So the distortion may be that of the defect and its copies together, and a lone one's may differ. A learned potential (PET-OMat) gave DFT its first guesses, and found no other low minimum by pushing the atoms around this pair, leaving aside any in which it goes back. Also relaxed: Li–Nb3 (3.29 Å), 0.07 eV higher; Li–Nb1 (3.47 Å), 0.26 eV higher; Li–Nb2 (3.66 Å), 0.34 eV higher; Li–Nb2 (3.84 Å), 0.37 eV higher; Li–Nb2 (3.51 Å), 0.49 eV higher; Li–Nb2 (3.42 Å), 0.82 eV higher; Li–Nb1 (3.67 Å), 0.97 eV higher."]}, "run_times": {"this_property": ["The learned potential PET-OMat, relaxations of a supercell with an antisite pair (96 atoms, 8 defect positions): 2.5 min on 16 vCPUs (AMD EPYC).", "r²SCAN relaxation in a fixed cell, 9 runs (96 atoms, 9 k-points): from 63 s (9 steps) to 95 s (11 steps) on 16 vCPUs (AMD EPYC), summing to 12 min.", "r²SCAN single point, 19 runs: from 13 s (48 atoms, 36 k-points) to 95 s (96 atoms, 9 k-points, spin-polarised) on 16 vCPUs (AMD EPYC), summing to 21 min.", "r²SCAN single point (48 atoms, 18 k-points): 31 s on 4 vCPUs (AMD EPYC).", "Together these used 9.4 vCPU-hours.", "Its runs, timed or not, include those on the perfect crystal."]}}